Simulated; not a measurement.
{"formula": "Sr2Fe2OS2F2", "space_group": "I4/mmm", "property": "phonon spectrum", "method": {"name": "harmonic phonons by finite displacements in r²SCAN", "program": "The DFT code for the forces and phonopy 4.13 for the interpolation, with our own scripts for the force constants and sums", "known_error": "In our tests of r²SCAN on magnetic insulators, mostly with a U, the highest optical frequency at Γ, without any longitudinal shift, was typically 1% from the measured one and at worst 35% (17 crystals), and the entropy, which lacks the spins' part, up to 22% too low (4)."}, "notes": ["The force constants are from frozen waves at 8 distinct wavevectors, on a superlattice that is at least 11 Å across.", "In its magnetic state the force constants repeat in a cell 2 times the primitive one, in which modes are counted.", "The LO–TO splitting is from Born charges and ε∞ found by perturbation theory with PBEsol+U, on the crystal as relaxed in PBEsol+U, with a U of 3.5 eV on Fe, so the longitudinal modes and the highest frequency are less sure than the rest.", "The modes are counted in a larger cell than the crystal's primitive one, and each wave holds several of the crystal's own. So Γ, the zone's boundary and a wave that doubles the cell are here the larger cell's, and no frequency counts as the crystal's value at one of those.", "The sums over the modes are given whether or not the crystal survives to each temperature, and leave out anharmonicity, thermal expansion and the spins' part.", "An instability between the calculated wavevectors could be missed, as could a weak one to a uniform strain.", "The Debye temperature is that of a Debye spectrum with the same mean frequency, and can lie far from the usual one, which rests on the sound waves.", "The dispersion's lines are in the reciprocal axes of the conventional cell, and run from Γ up to the wave that doubles the cell in which modes are counted, so each point also has the modes that are folded onto it. A point with * is interpolated, which is least sure for the lowest branches, and can make a real mode imaginary. At ζ = 0 the longitudinal modes have their shift for that direction. The moments make some equivalent directions unlike. Each line is only one of those, and its indices don't say which.", "Wavevectors q are in the reciprocal axes of the conventional cell.", "The remaining notes are on the crystal's structure and ground state.", "r²SCAN can choose the wrong magnetic order, or give one to a crystal that really has none."], "caution": "The crystal's structure or ground state is in some doubt; see the notes after the results.", "structure": {"cell": {"a": 4.013, "c": 18.081}, "sites": [["Sr", "4e", 0, 0, 0.1708], ["Fe", "4c", 0, 0.5, 0], ["O", "2a", 0, 0, 0], ["S", "4e", 0, 0, 0.4071], ["F", "4d", 0, 0.5, 0.25]], "relaxed_in": "r²SCAN", "starting_structure": "a measured one from the Crystallography Open Database"}, "values": {"has_imaginary_modes": false, "highest_frequency_cm-1": 528, "dispersion_in_the_larger_cell_cm-1": {"(ζ, 0, 0)": {"ζ = 0": [0, 0, 0, 78, 78, 88, 88, 92, 105, 111, 111, 111, 113, 114, 123, 124, 141, 157, 165, 175, 175, 176, 185, 185, 187, 191, 196, 203, 204, 205, 208, 210, 210, 216, 222, 224, 238, 239, 256, 257, 258, 258, 281, 297, 313, 313, 327, 335, 344, 346, 452, 458, 482, 528], "ζ = 1/2*": [63, 64, 94, 95, 95, 96, 96, 97, 97, 97, 104, 104, 112, 115, 146, 147, 151, 156, 162, 168, 175, 176, 179, 179, 185, 190, 190, 191, 203, 205, 215, 216, 230, 242, 255, 255, 260, 263, 275, 277, 277, 278, 278, 278, 278, 278, 307, 307, 308, 308, 446, 483, 497, 512], "ζ = 1": [52, 52, 52, 52, 73, 82, 88, 88, 105, 111, 112, 112, 113, 114, 123, 124, 141, 141, 165, 174, 175, 175, 185, 186, 186, 189, 191, 203, 204, 206, 208, 210, 210, 216, 224, 238, 238, 239, 255, 256, 258, 258, 279, 282, 313, 313, 327, 344, 346, 389, 452, 452, 482, 482]}, "(ζ, ζ, 0)": {"ζ = 0": [0, 0, 0, 78, 78, 88, 88, 92, 105, 111, 111, 111, 113, 114, 123, 124, 141, 157, 165, 175, 175, 176, 185, 185, 190, 191, 192, 203, 204, 206, 208, 210, 210, 216, 222, 224, 238, 239, 256, 257, 258, 258, 281, 297, 313, 313, 327, 335, 344, 346, 452, 458, 482, 528], "ζ = 1/4*": [61, 71, 81, 82, 84, 88, 90, 97, 99, 104, 105, 107, 119, 126, 131, 147, 147, 147, 157, 163, 164, 166, 176, 178, 194, 196, 199, 202, 207, 212, 213, 227, 227, 227, 236, 249, 249, 250, 250, 252, 259, 262, 270, 270, 289, 295, 321, 323, 332, 332, 454, 474, 477, 518], "ζ = 1/2": [52, 52, 52, 52, 73, 82, 88, 88, 105, 111, 112, 112, 113, 114, 123, 124, 141, 141, 165, 174, 175, 175, 185, 186, 186, 189, 191, 203, 204, 206, 208, 210, 210, 216, 224, 238, 238, 239, 255, 256, 258, 258, 279, 282, 313, 313, 327, 344, 346, 389, 452, 452, 482, 482]}, "(0, 0, ζ)": {"ζ = 0": [0, 0, 0, 78, 78, 88, 88, 105, 111, 111, 111, 112, 113, 114, 123, 124, 141, 141, 165, 175, 175, 176, 185, 185, 185, 190, 191, 203, 204, 206, 208, 210, 210, 216, 224, 238, 238, 239, 251, 256, 258, 258, 281, 284, 313, 313, 327, 344, 346, 384, 452, 452, 482, 482], "ζ = 1/2*": [28, 28, 41, 71, 71, 88, 88, 103, 106, 110, 112, 112, 113, 113, 123, 123, 141, 141, 165, 175, 175, 175, 186, 186, 187, 187, 192, 202, 204, 204, 210, 210, 213, 213, 224, 238, 238, 239, 253, 257, 257, 258, 280, 283, 313, 313, 327, 345, 345, 387, 452, 452, 482, 482], "ζ = 1": [52, 52, 52, 52, 73, 82, 88, 88, 105, 111, 112, 112, 113, 114, 123, 124, 141, 141, 165, 174, 175, 175, 185, 186, 186, 189, 191, 203, 204, 206, 208, 210, 210, 216, 224, 238, 238, 239, 255, 256, 258, 258, 279, 282, 313, 313, 327, 344, 346, 389, 452, 452, 482, 482]}}, "density_of_states": {"bin_width_cm-1": 40, "percent_of_modes": [0, 6, 19, 10, 17, 14, 15, 8, 5, 0, 0, 4, 3, 0]}, "mean_frequency_cm-1": 210, "mean_frequency_by_element_cm-1": {"Sr": 132, "Fe": 158, "O": 363, "S": 210, "F": 265}, "debye_temperature_of_the_mean_frequency_K": 404, "widest_gap_cm-1": 57, "branch_groups": [{"branches": 50, "range_cm-1": [0, 389], "kinetic_energy_percent": {"F": 24, "Sr": 24, "S": 24, "Fe": 23}}, {"branches": 4, "range_cm-1": [446, 528], "kinetic_energy_percent": {"O": 89}}], "zero_point_energy_meV_per_atom": 39.1, "vibrational_free_energy_meV_per_atom": {"50 K": 39, "100 K": 36, "200 K": 21, "298 K": -5, "600 K": -125, "1000 K": -342}, "vibrational_entropy_J_per_K_mol_atoms": {"50 K": 2.4, "100 K": 8.7, "200 K": 20.5, "298 K": 29.1, "600 K": 45.6, "1000 K": 58.2}, "isochoric_heat_capacity_J_per_K_mol_atoms": {"50 K": 5.4, "100 K": 13.3, "200 K": 20.3, "298 K": 22.6, "600 K": 24.3, "1000 K": 24.7}, "isochoric_specific_heat_at_298_K_J_per_g_K": 0.501, "mean_on_site_force_constant_N_per_m": {"Sr": 106, "Fe": 105, "O": 146, "S": 89, "F": 83}, "rms_displacement_along_one_axis_at_298_K_Å": {"Sr": 0.09, "Fe": 0.1, "O": 0.111, "S": 0.091, "F": 0.098}, "rms_displacement_along_one_axis_at_0_K_Å": {"Sr": 0.042, "Fe": 0.049, "O": 0.064, "S": 0.053, "F": 0.061}, "rms_displacement_by_axis_at_298_K_Å": {"Sr": {"c": 0.097, "perpendicular to c": 0.086}, "Fe": {"c": 0.115, "perpendicular to c": 0.092}, "O": {"c": 0.159, "perpendicular to c": 0.075}, "S": {"c": 0.087, "perpendicular to c": 0.093}, "F": {"c": 0.104, "perpendicular to c": 0.094}}}, "ground_state": {"method": "r²SCAN", "program": "dft", "energy_above_hull_meV_per_atom": 23, "magnetic_order": "antiferromagnetic"}, "notes_on_the_results": {"notes": ["At Γ the optical modes are at 78 (×2), 88, 88, 92, 105, 111, 111, 111, 113, 114, 123, 124, 141, 141, 165, 175, 175, 176, 185 (×2), 185, 190, 191, 203, 204, 204, 206, 208, 210 (×2), 216, 224, 238 (×2), 239, 256, 257, 258, 258, 281, 313 (×2), 327, 335, 344, 346, 452 (×2), 482 and 482 cm⁻¹. That is without the field of a longitudinal wave, with which the highest is 528 cm⁻¹.", "On the zone's boundary, where a wave doubles the cell, the lowest mode at each point is 52 cm⁻¹ at q = (0, 0, 1), 61 cm⁻¹ at q = (1/4, 1/4, 0), 65 cm⁻¹ at q = (1/2, 0, 1/2), 70 cm⁻¹ at q = (1/4, 1/4, 1/2) and 71 cm⁻¹ at q = (1/4, 1/4, 1). The softest has 70% of its kinetic energy on Fe and 18% on S, and moves the atoms mostly perpendicular to c. Fe moves furthest.", "The forces are those of its calculated antiferromagnetic order at 0 K.", "The remaining notes are on the crystal's structure and ground state.", "Without a U, the gap in r²SCAN of a compound with moments on an open d shell can be several times too narrow."]}, "run_times": {"this_property": ["r²SCAN single point, 147 runs (spin-polarised): from 56 s (36 atoms, 96 k-points) to 3.9 min (72 atoms, 48 k-points) on 16 vCPUs (AMD EPYC), summing to 6.3 h.", "PBEsol+U single point, 2 runs (36 atoms, 18 k-points, spin-polarised): 24 to 36 s each on 4 vCPUs (AMD EPYC).", "PBEsol+U single point (36 atoms, 75 k-points, spin-polarised): 23 s on 16 vCPUs (AMD EPYC).", "PBEsol+U search for the lowest filling of the orbitals (36 atoms, 9 k-points, spin-polarised, light settings): 88 s on 4 vCPUs (AMD EPYC).", "PBEsol+U relaxation (36 atoms, 18 k-points, spin-polarised, 6 steps): 19 s on 16 vCPUs (AMD EPYC).", "PBEsol+U single point with band energies, 3 runs (36 atoms, 75 k-points, spin-polarised): from 26 s (bands at 10 k-points) to 56 s (bands at 60 k-points) on 16 vCPUs (AMD EPYC), summing to 2.1 min.", "PBEsol+U DFPT permittivity and Born charges with their ground state (36 atoms, 32 k-points, further k-points of its own for the field's response, spin-polarised): 3.0 min on 16 vCPUs (AMD EPYC).", "phonopy, phonon spectrum and thermal properties from given force constants (18 atoms): 4 s on 4 vCPUs (AMD EPYC).", "phonopy, phonon density of states from given force constants (18 atoms): 3 s on 4 vCPUs (AMD EPYC).", "phonopy, phonon dispersion from given force constants (18 atoms): 2 s on 4 vCPUs (Intel Xeon).", "Together these used 103 vCPU-hours."]}}